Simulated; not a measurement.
{"formula": "Ti5Si", "space_group": "R32", "property": "surface energy and work function", "of": {"face": "(0 0 0 1)", "terminations": ["3 Ti, with Ti at 2.00 Å beneath it as cut", "Ti, with Si at 0.21 Å beneath it as cut"]}, "method": {"name": "r²SCAN on a slab", "program": "dft", "known_error": "In our r²SCAN tests, work functions were 0.2 eV too low on average and up to 0.7 (37 faces of 16 crystals), and five elements' mean surface energies within 21% of measurement; compounds' are untested."}, "notes": ["The surface stress is rough: in our test on one face of a metal, it went from 0.8 to 1.9 N/m with the mesh and the thickness.", "The cut breaks 27.3 Ti–Ti (2.83 to 2.87 Å) and 13.7 Ti–Si (2.70 Å) bonds per nm², for the two new faces together.", "The slab's two sides differ, so its energy and stress are their means, and any pair of numbers is in the order of the terminations.", "The slab is bare and stoichiometric. A learned potential (PET-OMat) chose its cut and starting positions, from which r²SCAN relaxed it, with its middle held. A reconstruction may have been missed, and no other thickness was tried."], "structure": {"cell": {"a": 5.033, "c": 13.266}, "sites": [["Ti", "6c", 0, 0, 0.1511], ["Ti", "9d", 0.6038, 0, 0], ["Si", "3b", 0, 0, 0.5]], "relaxed_in": "r²SCAN", "starting_structure": "a calculated one from the Materials Project", "slab": {"atoms": 24, "thickness_A": 17.7, "surface_cell": {"a": 5.03, "b": 5.03, "gamma": 120.0}}}, "values": {"mean_surface_energy_J_per_m2": 2.19, "work_function_eV": [4.49, 4.08], "mean_tensile_surface_stress_averaged_over_directions_N_per_m": 2.6, "outer_atoms_move_out_from_slab_middle_A": [{"Ti": -0.03}, {"Ti": -0.09}]}, "ground_state": {"method": "r²SCAN", "program": "dft", "energy_above_hull_meV_per_atom": 53, "magnetic_order": "none"}, "run_times": {"this_property": ["The learned potential PET-OMat, first guess at the structure, which DFT may not use (6 atoms): 7 s on 4 vCPUs (Intel Xeon).", "The learned potential PET-OMat, screening and relaxations of candidate slabs, 4 runs (at most 112 atoms): from 46 s (1 face) to 2.2 min (12 faces) on 16 vCPUs, summing to 4.6 min.", "r²SCAN relaxation in a fixed cell, 5 runs (cell with vacuum): from 39 s (24 atoms, 64 k-points, 5 steps) to 2.9 min (48 atoms, 32 k-points, 6 steps) on 16 vCPUs (AMD EPYC), summing to 8.1 min.", "r²SCAN single point, 7 runs: from 25 s (24 atoms, 121 k-points, cell with vacuum) to 2.1 min (48 atoms, 66 k-points, cell with vacuum) on 16 vCPUs (AMD EPYC), summing to 8.2 min.", "r²SCAN single point, 3 runs (6 atoms): from 40 s (1,815 k-points) to 3.7 min (2,178 k-points) on 4 vCPUs (Intel Xeon), summing to 7.5 min.", "Together these used 6.1 vCPU-hours.", "These runs were for 5 cuts of its faces together."]}}